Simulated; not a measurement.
{"formula": "YScIr", "space_group": "Pnma", "property": "optical response and colour of a metal", "method": {"name": "r²SCAN", "program": "dft", "known_error": "In our tests on 21 metals, its reflectance near 633 nm missed the measured one by 4 percentage points in the median, but by 19 to 28 in copper, TiN and AuAl₂, and in an earlier test by 38 in VN."}, "notes": ["The spectrum is that of independent particles, without local fields or spin–orbit coupling. The free electrons' damping isn't calculated, but taken as 0.1 eV. The transitions between bands are smeared by 0.1 eV, and their lifetimes, which would smooth peaks and dips, are left out.", "A reflectance is a flat surface's at normal incidence, and the colour is that of its mirror reflection in daylight. They and ε are means over polarisations. The film is free-standing and has that mean ε, and the sunlight is AM1.5G. The sphere is far smaller than the wavelength, and a value for a range is a mean over photon energy. The dip is the lowest clear local minimum from 390 to 750 nm, and its place is only rough.", "The lowest plasmon is taken as the first energy at which ε₁ rises through zero with an ε₂ under 2, or under 5 if that zero is sharp. The strongest peak of energy loss can lie far higher. Over 8 eV ε₁ often grazes zero, so the plasmon can be many eV wide, and another zero could have counted. Its energy hasn't been tested against measurement."], "caution": "The crystal's structure or ground state is in some doubt; see the notes after the results.", "structure": {"cell": {"a": 7.097, "b": 4.211, "c": 8.822}, "sites": [["Y", "4c", 0.0127, 0.25, 0.1732], ["Sc", "4c", 0.1414, 0.25, 0.5642], ["Ir", "4c", 0.263, 0.25, 0.8955]], "relaxed_in": "r²SCAN", "starting_structure": "a guess, made by putting other elements into another crystal's structure, and relaxing or resizing it with learned potentials"}, "values": {"unscreened_plasma_energy_of_free_electrons_eV": 2.14, "least_unscreened_plasma_energy_over_polarisations_eV": 1.91, "polarisation_of_plasmon_and_onset": "along b", "lowest_plasmon_eV": 12.84, "interband_onset_eV": null, "reflectance_percent": {"450 nm": 48, "550 nm": 43, "633 nm": 47, "650 nm": 48}, "permittivity_at_633_nm": {"ε1": 2.7, "ε2": 16}, "dip_in_reflectance": {"wavelength_nm": 530, "reflectance_percent": 43}, "interband_ε2": {"0.5 eV": 57, "0.75 eV": 32, "1 eV": 28, "1.25 eV": 22, "1.5 eV": 25, "2 eV": 15, "3 eV": 14, "5 eV": 9.2}, "colour_CIELAB": {"L*": 72, "a*": 4, "b*": -4, "C*": 5}, "sunlight_absorbed_by_an_opaque_piece_percent": 49, "daylight_through_a_10_nm_film_percent": 30, "width_of_hyperbolic_range_eV": 0.0, "absorption_of_a_small_sphere_in_water_um2_per_um3": {"400 to 700 nm": 14, "700 to 1350 nm": 5.7}, "mean_interband_ε2_from_800_to_2500_nm": 30}, "ground_state": {"method": "r²SCAN", "program": "dft", "energy_above_hull_meV_per_atom": 0, "magnetic_order": "none"}, "notes_on_the_results": {"notes": ["The free electrons' plasma energy is 2.14 eV (1.9 along a, 2.4 along b and 2.1 along c). The plasmon is given for light polarised along b, where the crystal conducts best. That polarisation's ε₁ first rises through zero at 0.88 eV, but with an ε₂ of 30 that is too damped to count as a plasmon. The lowest zero that is sharp, or has little loss, is the plasmon at 12.84 eV.", "For light polarised along b, the ε₂ of the transitions between bands is already over 1 at 0.3 eV, the lowest energy that is looked at, so no onset is given. A clear window, in which it stays under 1 just above the plasmon, is looked for only where the plasmon lies under 5 eV.", "At 633 nm, depending on the polarisation, it reflects 50% along a, 50% along b and 41% along c, a contrast of 10 points by the unrounded values.", "The absorption of a small sphere of it in water has no strong, clear peak between 0.5 and 5 eV, but rises to 57 μm² per μm³ by 5 eV. The sphere's plasmon needs ε₁ near −3.5 and a small ε₂.", "From 3.60 eV to 4.20 eV, ε₁ is negative for one polarisation and positive for another, and that is the widest of several such stretches. But to count as hyperbolic it has to be larger in size than ε₂ in both, and no such range is 0.05 eV wide. Within that stretch it comes nearest at 3.68 eV, where ε is −2.4 + 15i along a, 2.2 + 14i along b and 0.83 + 14i along c.", "The remaining notes are on the crystal's structure and ground state.", "Learned potentials relaxed some other structures of this formula and put them higher, and DFT didn't calculate them, so one may still be lower."]}, "run_times": {"this_property": ["r²SCAN single point with independent-particle optics (12 atoms, 240 k-points, 120-point k-mesh for the optics, 215 bands, k·p interpolation between the k-points): 2.5 min on 4 vCPUs (AMD EPYC)."]}}